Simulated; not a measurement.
{"formula": "UIrGa5", "space_group": "P4/mmm", "property": "optical response and colour of a metal", "method": {"name": "r²SCAN", "program": "dft", "known_error": "In our tests on 21 metals, its reflectance near 633 nm missed the measured one by 4 percentage points in the median, but by 19 to 28 in copper, TiN and AuAl₂, and in an earlier test by 38 in VN."}, "notes": ["The spectrum is that of independent particles, without local fields or spin–orbit coupling. The free electrons' damping isn't calculated, but taken as 0.1 eV. The transitions between bands are smeared by 0.1 eV, and their lifetimes, which would smooth peaks and dips, are left out.", "A reflectance is a flat surface's at normal incidence, and the colour is that of its mirror reflection in daylight. They and ε are means over polarisations. The film is free-standing and has that mean ε, and the sunlight is AM1.5G. The sphere is far smaller than the wavelength, and a value for a range is a mean over photon energy.", "These are the figures of the magnetic order that is given, and can change much with that order. The plasma energy and colour can be far off if the moments are false. Correlation, which makes the electrons of a narrow f band heavier, is left out, so the real plasma energies are probably lower. r²SCAN misplaces the f levels of uranium, so the transitions from or to them are unreliable.", "The lowest plasmon is taken as the first energy at which ε₁ rises through zero with an ε₂ under 2, or under 5 if that zero is sharp. The strongest peak of energy loss can lie far higher. Over 8 eV ε₁ often grazes zero, so the plasmon can be many eV wide, and another zero could have counted. Its energy hasn't been tested against measurement.", "The remaining notes are on the crystal's structure and ground state.", "A partly filled 5f shell has several states in r²SCAN, and a calculation can end in one that is up to 0.1 eV per atom above the lowest, with another gap and another ranking of the magnetic orders. In our tests, r²SCAN's volumes for metals with moments on uranium ran from 4% too small to 7% too large.", "DFT can miss strong correlation in the 5f bands of uranium, so the real states at the Fermi level may be quite different.", "r²SCAN can give a metal moments that are too large, or that the real one lacks, and can choose the wrong order."], "caution": "The crystal's structure or ground state is in some doubt; see the notes after the results.", "structure": {"cell": {"a": 4.323, "c": 6.767}, "sites": [["U", "1a", 0, 0, 0], ["Ir", "1b", 0, 0, 0.5], ["Ga", "1c", 0.5, 0.5, 0], ["Ga", "4i", 0, 0.5, 0.3015]], "relaxed_in": "r²SCAN", "starting_structure": "a measured one from the Crystallography Open Database"}, "values": {"unscreened_plasma_energy_of_free_electrons_eV": 1.57, "least_unscreened_plasma_energy_over_polarisations_eV": 1.06, "polarisation_of_plasmon_and_onset": "across c", "lowest_plasmon_eV": 14.8, "interband_onset_eV": null, "reflectance_percent": {"450 nm": 46, "550 nm": 50, "633 nm": 55, "650 nm": 55}, "permittivity_at_633_nm": {"ε1": 4.4, "ε2": 23}, "interband_ε2": {"0.5 eV": 41, "0.75 eV": 41, "1 eV": 40, "1.25 eV": 40, "1.5 eV": 28, "2 eV": 23, "3 eV": 17, "5 eV": 12}, "colour_CIELAB": {"L*": 76, "a*": 3, "b*": 4, "C*": 5}, "sunlight_absorbed_by_an_opaque_piece_percent": 45, "daylight_through_a_10_nm_film_percent": 24, "width_of_hyperbolic_range_eV": 0.0, "absorption_of_a_small_sphere_in_water_um2_per_um3": {"400 to 700 nm": 13, "700 to 1350 nm": 4.1}, "mean_interband_ε2_from_800_to_2500_nm": 38}, "ground_state": {"method": "r²SCAN", "program": "dft", "energy_above_hull_meV_per_atom": 0, "magnetic_order": "antiferromagnetic"}, "notes_on_the_results": {"notes": ["The free electrons' plasma energy is 1.57 eV (1.8 across c and 1.1 along c). The plasmon is given for light polarised across c, where the crystal conducts best. That polarisation's ε₁ first rises through zero at 0.10 eV, but with an ε₂ of 190 that is too damped to count as a plasmon. The lowest zero that is sharp, or has little loss, is the plasmon at 14.80 eV.", "Up to 8 eV, the mean ε₂ of the transitions between bands has a local peak of 47 at 0.9 eV. For light polarised across c, the ε₂ of the transitions between bands is already over 1 at 0.3 eV, the lowest energy that is looked at, so no onset is given. A clear window, in which it stays under 1 just above the plasmon, is looked for only where the plasmon lies under 5 eV.", "At 633 nm, by axis, ε is −1.3 + 19i across c and 16 + 32i along c. Depending on the polarisation, it reflects 54% across c and 56% along c, a contrast of 3 points by the unrounded values.", "The absorption of a small sphere of it in water has no strong, clear peak between 0.5 and 5 eV, but rises to 39 μm² per μm³ by 5 eV. The sphere's plasmon needs ε₁ near −3.5 and a small ε₂.", "From 3.76 eV to 5.37 eV, ε₁ is negative for one polarisation and positive for another, and that is the widest of several such stretches. But to count as hyperbolic it has to be larger in size than ε₂ in both, and no such range is 0.05 eV wide. Within that stretch it comes nearest at 4.95 eV, where ε is 3.2 + 13i across c and −2.6 + 11i along c.", "The remaining notes are on the crystal's structure and ground state.", "The ground state's moments on uranium are the spins alone, without the orbital moments that spin–orbit coupling brings. The real moments on uranium, and their order, may be quite different, and in many such metals they vanish."]}, "run_times": {"this_property": ["r²SCAN single point with independent-particle optics (14 atoms, 392 k-points, 108 empty bands, spin-polarised): 34 min on 16 vCPUs (AMD EPYC)."]}}